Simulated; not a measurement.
{"formula": "In2TeSe2", "space_group": "I4_1md", "property": "point defect", "of": {"defect": "Se on Te's site"}, "method": {"name": "HSE06 supercell at one k-point, with the atoms held where r²SCAN+rVV10 left them after a search in PBEsol, and corrected for its size", "program": "VASP 6.6.1, with our DFT code for the band gap and the permittivities, and pydefect 0.10.1 for the correction", "known_error": "This sort of defect wasn't checked systematically, but donors' levels deeper than 0.1 eV were 0.3 eV from measured ones on average, and anion vacancies' 0.5 eV; it binds localised holes less deeply than our study in r²SCAN, by up to 2 eV in the widest gaps."}, "notes": ["Charges from +2 to −2 were calculated, in a supercell of 50 atoms whose images lie 11.4 Å apart. There, at one mean-value k-point, away from Γ, VASP relaxed 16 defect structures with PBEsol, and then, with r²SCAN+rVV10, the best at each charge that the defect held. A relaxation stops, often at its first step in the second functional, once it is predicted to gain under 4 meV more in the first or 8 meV in the second, and that gain is counted. One that runs out of steps may have up to 50 meV left. The size correction (after Kumagai and Oba) uses a static permittivity of 7.5 to 9.4 by axis.", "An electron that might trap itself beside it wasn't sought.", "The remaining notes are on the crystal's structure and ground state.", "The gap in r²SCAN+rVV10 is typically 20 to 30% too narrow, by our tests.", "With spin–orbit coupling a gap in r²SCAN+rVV10 is usually too narrow, so it needn't be nearer the real one than the gap without."], "caution": "Some of these results are doubtful; see the notes after them.", "values": {"stable_charges": null, "transition_levels": null}, "structure": {"cell": {"a": 7.698, "c": 11.441}, "sites": [["In", "8b", 0, 0.2301, 0], ["Te", "4a", 0, 0, 0.5944], ["Se", "8b", 0, 0.2458, 0.2265]], "relaxed_in": "r²SCAN+rVV10", "starting_structure": "a calculated one, made by putting other elements into a structure from the Materials Project or the Crystallography Open Database and relaxing it with the learned potential PET-OMat"}, "ground_state": {"method": "r²SCAN+rVV10", "program": "our DFT code", "energy_above_hull_meV_per_atom": 9, "magnetic_order": "none"}, "notes_on_the_results": {"notes": ["VASP then ran HSE06 on four of the defect's structures and on the perfect cell, with the atoms held. Those are the states that were stable in r²SCAN or might become so, and the hybrid hasn't tested any other charge. The valence-band top is the perfect cell's highest level, moved by r²SCAN's step from its k-point to the true top, and the gap of 2.2 eV is HSE06's by our DFT code. These values leave out spin–orbit coupling, which narrows the ground state's gap by 0.16 eV.", "Its levels in HSE06 aren't settled, since not every run finished soundly.", "Counting from the valence-band top, the study from r²SCAN+rVV10's energies, in the same gap, has (+1/0) at 0.06 eV. That study's energy at a charge of +1 isn't plain r²SCAN's, whose self-interaction tends to spread a carrier. The trapped hole's energy is taken from its orbital, as calculated in the same structure without that carrier.", "These further numbers aren't settled. By HSE06's own states, at 0, −1 and −2, the charge is 0 throughout the gap."]}, "run_times": {"this_property": ["Our DFT code, r²SCAN single point, 2 runs (10 atoms): 5 s (3×3×3 k-mesh) and 22 s (5×5×5 k-mesh) on 4 vCPUs.", "Our DFT code, r²SCAN single point with band energies (10 atoms, 3×3×3 k-mesh, bands at 42 k-points): 10 s on 16 vCPUs (Intel Xeon).", "Our DFT code, r²SCAN single point with band energies, 2 runs (10 atoms): 6 s (3×3×3 k-mesh, bands at 3 k-points) and 13 s (75 k-points, bands at 4 k-points) on 4 vCPUs.", "Our DFT code, HSE06 single point with band energies (10 atoms, 3×3×3 k-mesh, bands at 1 k-point): 40 s on 16 vCPUs (Intel Xeon).", "Our DFT code, r²SCAN DFPT Γ-point phonons, permittivity and Born charges with their ground state (10 atoms, 75 k-points, further k-points of its own for the field's response): 46 s on 16 vCPUs (AMD EPYC).", "pydefect, finite-size charge corrections, 20 runs: 2 to 5 s each on 4 vCPUs, summing to 53 s.", "Its runs, timed or not, include those on the perfect crystal, and the semilocal search for the defect's structures."]}}